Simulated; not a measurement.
{"formula": "Li2O2", "space_group": "P6_3/mmc", "property": "Seebeck coefficient against doping and temperature", "of": {"carriers": "holes"}, "method": {"name": "Boltzmann equation at a constant relaxation time, on r²SCAN's bands with spin–orbit coupling", "program": "The DFT code and BoltzTraP2 26.3.1", "known_error": "In our only tests with gaps over 1 eV in r²SCAN, on three oxides and TiCoSb, whose gaps reach 2.2 eV, it fell short of all 14 measured coefficients, typically by a third."}, "notes": ["BoltzTraP2 interpolated the bands from 127 k-points that symmetry leaves distinct, and misses further points near the edges by about 1 meV.", "Each mass is that of one parabolic band with as many holes and the same conductivity or Seebeck coefficient.", "The values without an axis are for grains of all orientations side by side.", "While one sign of carrier conducts, the coefficient depends on how the relaxation time changes with energy, and not on its length. The second set of values has scattering in proportion to the density of states, which in doped crystals missed measurements by more, nearly always falling short, and sometimes had the wrong sign.", "Doping only moves the Fermi level in the static crystal's bands, which is crude at 10²¹ per cm³. Phonon drag and polarons are left out, and whether the crystal can be so doped or so heated isn't calculated.", "The remaining notes are on the crystal's structure and ground state.", "The gap in r²SCAN is typically 20 to 30% too narrow, by our tests."], "caution": "Some of these results are doubtful; see the notes after them.", "values": {"net_doping_per_cm3": [1e+18, 1e+19, 1e+20, 1e+21], "seebeck_coefficient_microvolt_per_K": {"300 K": [775, 577, 379, 185], "600 K": [850, 652, 454, 257], "900 K": [891, 693, 495, 297]}, "seebeck_coefficient_with_scattering_by_density_of_states_microvolt_per_K": {"300 K": [745, 547, 350, 160], "600 K": [817, 619, 421, 226], "900 K": [862, 664, 466, 269]}, "seebeck_coefficient_by_axis_microvolt_per_K": {"a": {"300 K": [783, 584, 386, 192], "600 K": [862, 663, 465, 268], "900 K": [905, 707, 508, 311]}, "c": {"300 K": [766, 568, 370, 176], "600 K": [833, 634, 436, 239], "900 K": [867, 669, 470, 272]}}, "conductivity_over_relaxation_time_1e18_per_ohm_m_s": {"300 K": [0.0071, 0.071, 0.71, 7.5], "600 K": [0.0077, 0.077, 0.77, 7.8], "900 K": [0.0078, 0.078, 0.78, 7.9]}, "conductivity_over_relaxation_time_by_axis_1e18_per_ohm_m_s": {"a": {"300 K": [0.006, 0.06, 0.6, 6.5], "600 K": [0.007, 0.07, 0.7, 7.2], "900 K": [0.0076, 0.076, 0.76, 7.7]}, "c": {"300 K": [0.0093, 0.093, 0.93, 9.5], "600 K": [0.0091, 0.091, 0.91, 9.0], "900 K": [0.0084, 0.084, 0.84, 8.2]}}, "fermi_level_below_the_valence_band_top_eV": {"300 K": [-0.17, -0.11, -0.05, 0.03], "600 K": [-0.38, -0.26, -0.14, -0.01], "900 K": [-0.62, -0.44, -0.26, -0.07]}, "conductivity_mass_in_electron_masses": {"300 K": [4.0, 4.0, 4.0, 3.8], "600 K": [3.7, 3.7, 3.6, 3.6], "900 K": [3.6, 3.6, 3.6, 3.6]}, "seebeck_mass_in_electron_masses": {"300 K": [8.9, 8.9, 8.8, 8.4], "600 K": [7.9, 7.9, 7.9, 7.8], "900 K": [7.3, 7.3, 7.3, 7.2]}, "highest_power_factor_over_relaxation_time_1e10_W_per_m_K2_s": {"300 K": 26, "600 K": 52, "900 K": 70}, "doping_at_that_power_factor_per_cm3": {"300 K": 1e+21, "600 K": 1e+21, "900 K": 1e+21}, "seebeck_coefficient_at_that_power_factor_microvolt_per_K": {"300 K": 185, "600 K": 257, "900 K": 297}, "gap_of_these_bands_eV": 2.82}, "structure": {"cell": {"a": 3.112, "c": 7.595}, "sites": [["Li", "2a", 0, 0, 0], ["Li", "2c", "1/3", "2/3", 0.25], ["O", "4f", "1/3", "2/3", 0.6494]], "relaxed_in": "r²SCAN", "starting_structure": "a calculated one from the Materials Project"}, "ground_state": {"method": "r²SCAN", "program": "dft", "energy_above_hull_meV_per_atom": 0, "magnetic_order": "none"}, "notes_on_the_results": {"notes": ["The bands have a gap of 2.82 eV, against a gap of 2.83 eV without spin–orbit coupling.", "Within 0.3 eV of their top, the valence bands have maxima at Γ (one valley), at Γ (one valley, 0.03 eV lower) and at A (one valley, shared by 2 bands, 0.16 eV lower). Valleys with a barrier of under 15 meV between them count as one.", "The highest power factor is sought among the dopings of 10¹⁷ to 10²¹ per cm³ that give the coefficient the carriers' own sign, and leave the Fermi level within 0.5 eV of the gap. At 300, 600 and 900 K it is still rising at one of those limits."]}, "run_times": {"this_property": ["r²SCAN+SOC single point with band energies, 2 runs (8 atoms, 192 k-points): 4 s (bands at 57 k-points) and 5 s (bands at 71 k-points) on 16 vCPUs (AMD EPYC).", "r²SCAN+SOC single point with band energies (8 atoms, 192 k-points, bands at 23 k-points): 10 s on 4 vCPUs (AMD EPYC).", "BoltzTraP2, band interpolation and Boltzmann transport (8 atoms, 5 bands, 127 irreducible k-points): 8 s on 4 vCPUs (AMD EPYC).", "BoltzTraP2, band interpolation and search for valleys (8 atoms, 5 bands, 127 irreducible k-points): 4 s on 4 vCPUs (AMD EPYC).", "Together these used 3.9 vCPU-minutes."]}}